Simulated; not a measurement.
{"formula": "Rb4BiH", "space_group": "Cmcm", "property": "refractive index and optical absorption", "method": {"name": "r²SCAN+rVV10 by independent particles, moved to HSE06's gap, without excitons, local fields, phonons or spin–orbit coupling", "program": "dft", "known_error": "In our tests on 54 crystals with direct gaps over 1.2 eV, it missed the refractive index measured below the gap by 3% on average, while Abbe numbers were about a quarter too high, and absorption near the edge was often only half the measured."}, "notes": ["If p, d or f levels of Bi form a band edge, spin–orbit coupling mixes them, which can shrink the spread between polarisations.", "The onsets share the error of HSE06's gap. In our tests on 56 compounds of Tl, Pb or Bi, HSE06 without spin–orbit coupling missed the measured gap by 0.5 eV on average, and was usually too wide.", "The remaining notes are on the crystal's structure and ground state.", "Without spin–orbit coupling, the gap in r²SCAN+rVV10 of a compound of Pb, Bi or Po can be far wider than the real one, as it is in PbTe and Bi₂Te₃.", "With spin–orbit coupling a gap in r²SCAN+rVV10 is usually too narrow, so it needn't be nearer the real one than the gap without."], "caution": "Some of these results are doubtful; see the notes after them.", "values": {"refractive_index_at_long_wavelengths": 2.52, "electronic_permittivity": 6.34, "refractive_index_at_589_nm": 2.4, "refractive_index_at_589_nm_by_polarisation": {"along a": 2.41, "along b": 2.54, "along c": 2.29}, "birefringence_at_long_wavelengths": 0.086, "birefringence_at_589_nm": 0.249, "abbe_number": null, "onset_of_direct_absorption_at_1_per_μm_eV": 1.32, "onset_above_band_gap_eV": 0.26, "onset_of_direct_absorption_at_10_per_μm_eV": 1.6, "direct_absorption_at_589_nm_per_μm": 27, "efficiency_of_an_ideal_solar_cell_0.5_μm_thick_by_direct_absorption_percent": 25.5}, "structure": {"cell": {"a": 6.114, "b": 19.409, "c": 7.965}, "sites": [["Rb", "4a", 0, 0, 0], ["Rb", "4c", 0, 0.4254, 0.25], ["Rb", "8f", 0, 0.1927, 0.0088], ["Bi", "4c", 0, 0.6254, 0.25], ["H", "4c", 0, 0.9016, 0.25]], "relaxed_in": "r²SCAN+rVV10", "starting_structure": "a calculated one from the Alexandria database"}, "ground_state": {"method": "r²SCAN+rVV10", "program": "dft", "energy_above_hull_meV_per_atom": 17, "magnetic_order": "none"}, "notes_on_the_results": {"notes": ["Every transition is moved up by 0.16 eV, which makes the least direct gap 1.20 eV, as in HSE06. The band gap in HSE06 is 1.06 eV, and without phonons nothing is absorbed between the two.", "The transition across r²SCAN+rVV10's least direct gap, at Γ, is allowed: its Kane energy 2|p|²/m is 1.07 eV, as a mean over polarisations (3.2 along a, 0.00 along b and 0.00 along c). That is summed over the 2 transitions within about 0.03 eV of the lowest.", "Some polarisation reaches 1 per μm at 1.24 eV, and at 1.39 eV all of them do, a spread of 0.14 eV. By axis, it is first reached at 1.24 eV along a, 1.39 eV along b and 1.35 eV along c.", "Up to 8 eV, the mean ε₂, smoothed by 0.1 eV, has peaks of 7.7 at 1.9 eV, 6.7 at 3.0 eV and 2.0 at 6.4 eV.", "Light of 589 nm lies above the direct gap, so the index there is the real part of a complex one, which we haven't tested and which can change fast with the wavelength. The mean index doesn't rise from 656 nm to 486, where it is 3.07 and 2.46, so it has no Abbe number.", "Sunlight (AM1.5G) offers 45.1 mA/cm² above the band gap of 1.06 eV, of which a film 500 nm thick on a mirror, with no reflection at its front, absorbs 36.1 by direct transitions. With only the radiative loss of a perfect absorber with that gap, a film's efficiency would be 25.5%.", "Spin–orbit coupling, which is left out, narrows the least direct gap by 0.37 eV, and may move the onsets by as much. A solar cell's efficiency could be far from this one."]}, "run_times": {"this_property": ["HSE06 single point with band energies (12 atoms, 36 k-points, bands at 6 k-points): 24 s on 32 vCPUs (Intel Xeon).", "r²SCAN+rVV10 single point with independent-particle optics (12 atoms, 72 k-points, 131 bands, k·p interpolation between the k-points): 81 s on 4 vCPUs (Intel Xeon).", "r²SCAN+rVV10 single point with independent-particle optics (12 atoms, 72 k-points, 1 k-point for the optics, 22 empty bands): 42 s on 4 vCPUs (Intel Xeon).", "Together these used 21 vCPU-minutes."]}}